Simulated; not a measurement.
{"formula": "Ti2Mn3Co", "space_group": "R-3m", "property": "a calculation that gave no result", "of": {"calculation": "magnetocrystalline anisotropy", "settings": {"functional": "r2SCAN", "self-consistent": false}}, "method": {"name": "magnetocrystalline anisotropy, for the crystal as relaxed in r²SCAN", "program": "dft"}, "notes": ["The remaining notes are on the crystal's structure and ground state.", "r²SCAN puts the magnetic metals Cr, Fe and Co too low in energy beside many of their compounds, so one that has been made can seem unstable, most of all where that element is among its competing phases.", "r²SCAN can give a metal moments that are too large, or that the real one lacks, and can choose the wrong order.", "r²SCAN's large moments on Mn made several metals' volumes over 5% too large in our tests."], "structure": {"cell": {"a": 5.04, "c": 11.57}, "sites": [["Ti", "6c", 0, 0, 0.3756], ["Mn", "9d", 0.5, 0, 0.5], ["Co", "3a", 0, 0, 0]], "relaxed_in": "r²SCAN", "starting_structure": "a calculated one from the Alexandria database"}, "ground_state": {"method": "r²SCAN", "program": "dft", "energy_above_hull_meV_per_atom": 16, "magnetic_order": "ferrimagnetic"}, "notes_on_the_results": {"notes": ["The anisotropy is not settled, since the spins' response to spin–orbit coupling comes out unstable. An unstable response may be the method's fault, or the calculated collinear order may be no minimum."]}, "run_times": {"this_calculation": ["r²SCAN single point with force-theorem magnetic anisotropy, stopped by an error, 3 runs (6 atoms, 8×8×8 k-mesh, spin-polarised): 22 to 35 s each on 16 vCPUs (AMD EPYC), summing to 89 s."]}}